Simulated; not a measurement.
{"film": "amorphous In–Ga–Zn oxide (In:Ga:Zn = 10:1:1)", "defect": "one H in an oxygen vacancy", "method": "Plane-wave PAW DFT in VASP 6.6.1, with the potentials In_d, Ga_d_GW, Zn, O and H, at 450 eV, in a periodic amorphous cell of about 72 metal atoms, made self-consistent at the one k-point (¼, ¼, ¼). Each run begins with a rough one in PBEsol, which in a charged cell gives a BRMIX warning, as it starts from neutral atoms. Every run is a single point at a structure that r²SCAN relaxed in our DFT code, in a cell that a learned potential had quenched. A defect's structure is a minimum from a search about one site. It needn't be the lowest there, nor its charge the stable one. The cell has one defect for about 100 O, and a uniform background cancels any charge. Its O are matched to the perfect film's by the least movement, which also names any vacant site, and a distance from the defect is from the nearest of that site and its H. r²SCAN and LAK are meta-GGAs, and HSE06 is a screened hybrid. A quadrupole coupling, as NMR sees it, is C_Q = eQV_zz/h, where V_zz is the largest principal value in size of the electric field gradient at the nucleus, with the atoms at rest and no spin. η is that tensor's asymmetry, from 0 to 1, and near 1 the sign of C_Q means little. Q is 2.85783 for ²H, −25.58 for ¹⁷O, 772 for ¹¹⁵In, 107 for ⁷¹Ga and 122 for ⁶⁷Zn, in mb (Pyykkö, Mol. Phys. 116, 1328, 2018), the last good to 8%. The cores are frozen, so their polarisation is left out. The atoms described are any H, any hydroxyl's O, the nearest metal to any H on metal and, where electrons are trapped, the nearby metal or pair of metals whose spheres gain most s electrons in r²SCAN. Beside an H, those must also match the metals that hold the electrons in our DFT code. If that leaves no O or no metal, the most changed one is added, which is that within 4 Å whose 1s level the defect moves most, up or down. In, Ga and Zn count as bonded to O within 2.65, 2.35 and 2.5 Å, and to H within 2.45, 2.2 and 2.25, and H to O within 1.3.", "film's_making": "The film is modelled by 7 cubic, periodic and stoichiometric cells of 177 atoms, with no surface and no hydrogen of their own. A learned potential cooled each from a melt, at 30 K/ps from 1,900 to 700 K, at no pressure. Most compositions were cooled more slowly, but those like this one then tend to crystallise. 1 more of this film's cells was dropped for beginning to crystallise. r²SCAN relaxed the cells to zero pressure, though a cube keeps a shear stress of about 1 GPa, and aged them: it put a vacancy (neutral, and +2) or a proton at each O, or a hydride beside each metal atom, relaxed, undid that and relaxed again, and kept any form that was over 0.04 eV lower with no O–O or metal–metal bond. A wider search can still find lower ones. A sputtered or ALD film isn't made so, and its structure may differ.", "known_errors": "Against PySCF's r²SCAN with all electrons in 11 small molecules, the gradients at In, Ga and Zn were on average 10 to 12% too small with the usual potentials, and 2 to 4% with semicore ones, which free the next s and p shells. With either they were about 4% too small at O, and 3% too large at H. In four cells of amorphous InGaZnO₄, semicore potentials raised In's by 10%, Ga's by 9% and Zn's by 4%. No value here is corrected for that. In five defects' cells with the usual potentials, a cutoff of 600 eV or four k-points moved an element's in r²SCAN by under 1% on average. No larger cell was tried, and no second code has repeated a film.", "lab_check": "Against seven measured couplings of Zn, Ga and O in crystalline oxides and hydroxides, r²SCAN's median miss was 20%, which misses our bar of 15%, LAK's 20% and HSE06's 18%. r²SCAN's were 20 to 26% too small at three Ga, 43% at the one Zn, and up to 17% too large at three O. With semicore potentials, which we tried afterwards, its median miss was 18%. We found none at In or H, or in a film.", "series": "Quadrupole couplings: single H atoms in oxygen vacancies in amorphous In–Ga–Zn oxide (In:Ga:Zn = 10:1:1)", "cell": {"name": "cell 6, site 122", "atoms_with_no_defect": "In60 Ga6 Zn6 O105", "side_Å": 13.31, "film's_density_g/cm³": 6.57}, "charge": "−1", "hydrogen_is": "H on metal", "metals_about_the_vacant_site_in_the_perfect_film": "Ga2Zn", "atoms_within_4_Å_of_the_defect_or_described_below,_by_their_numbers_in_this_cell,_xyz_in_Å": "the vacant site: 0.52 -0.58 -3.24; H 176: 0.00 0.00 0.00; Zn 69: -1.47 -0.08 0.47; Ga 62: 1.58 -0.98 -2.12; Ga 61: 1.48 0.46 0.97; In 43: 1.17 -1.60 -4.83; Ga 65: -0.75 1.21 -3.31; O 137: 2.01 0.40 -0.87; O 83: 0.96 1.67 -3.14; O 78: 1.10 -1.07 2.03; O 156: -1.97 -0.06 -2.67; O 128: 0.93 -2.44 -1.00; O 106: -2.30 1.62 0.20; O 92: 0.90 1.97 1.85; O 152: -1.07 -1.31 -5.57; O 119: 1.17 0.50 -5.91; O 73: -2.44 -1.78 -0.04; O 72: 1.02 -3.59 -3.90; O 147: 3.49 -1.01 -2.31; O 100: -2.22 -0.38 2.32; Zn 66: 1.84 1.92 -4.85; O 115: -1.56 1.32 -5.02; In 57: 1.52 -3.03 1.14; O 141: 3.45 -1.61 -5.01; In 41: -0.56 -1.00 3.40; O 151: 3.34 0.35 1.35; In 7: -1.16 -3.41 -0.61; In 10: -2.83 -0.36 -4.68; In 31: 2.66 2.18 -1.94; O 121: 1.32 3.43 -0.82; O 123: -2.09 -3.21 -2.56; In 5: -3.25 1.55 -1.67; O 122: -1.73 2.68 -2.65; O 74: -0.43 -3.75 1.33; In 52: -0.74 0.56 6.46", "about_this_form": ["A wider search in r²SCAN has since found a lower form at this site and charge.", "In r²SCAN this form's highest filled level lies over the conduction edge or within 0.3 eV of it, so in a larger cell the band may take its electrons.", "Its H is bonded as at charge +1, and metals nearby trap the two further electrons. Except in Ga-rich films with no In, such forms nearly always lie over their site's form at +1 in HSE06, even with the Fermi level at the conduction edge.", "The film doesn't go back once this defect is undone, so its changes include a lasting rearrangement."], "nuclei": [{"nucleus": "²H of atom 176", "is": "an H on metal", "neighbours_(and_how_many_O_each_metal_has)": "Zn at 1.54 Å (3 O), Ga at 1.83 Å (4 O); nearest O at 2.22 and 2.55 Å", "C_Q_MHz": {"r²SCAN": 0.084, "LAK": 0.087, "HSE06": 0.085}, "η": {"r²SCAN": 0.28, "LAK": 0.28, "HSE06": 0.29}}, {"nucleus": "¹⁷O of atom 147", "is": "the most changed O within 4 Å", "neighbours_(and_how_many_O_each_metal_has)": "Ga at 1.92 Å (3 O), In at 2.10 Å (6 O), In at 2.12 Å (6 O)", "from_the_defect_Å": 3.14, "in_the_perfect_film": "Ga at 1.88 Å (4 O), In at 2.08 Å (5 O), In at 2.25 Å (6 O)", "moved_from_there_Å": 1.18, "in_the_perfect_film_in_r²SCAN": {"C_Q_MHz": 4.54, "η": 0.23}, "C_Q_MHz": {"r²SCAN": 2.99, "LAK": 2.71, "HSE06": 3.19}, "η": {"r²SCAN": 0.7, "LAK": 0.74, "HSE06": 0.59}}, {"nucleus": "⁶⁷Zn of atom 69", "is": "the nearest metal to an H on metal", "neighbours": "O at 1.91, 2.02 and 2.03 Å; H at 1.54 Å; nearest metal Ga at 3.04 Å", "from_the_defect_Å": 1.54, "in_the_perfect_film": "O at 1.91, 1.97, 2.02 and 2.05 Å; nearest metal Ga at 3.03 Å", "moved_from_there_Å": 0.16, "in_the_perfect_film_in_r²SCAN": {"C_Q_MHz": 25.0, "η": 0.19}, "C_Q_MHz": {"r²SCAN": 28.8, "LAK": 29.1, "HSE06": 29.5}, "η": {"r²SCAN": 0.51, "LAK": 0.51, "HSE06": 0.54}}, {"nucleus": "¹¹⁵In of atom 43", "is": "a metal with a share of the trapped electrons", "neighbours": "O at 2.20, 2.29, 2.30, 2.37 and 2.38 Å; nearest metal Ga at 2.80 Å", "from_the_defect_Å": 2.0, "in_the_perfect_film": "O at 2.10, 2.15, 2.19, 2.29, 2.31 and 2.37 Å; nearest metal In at 3.32 Å", "moved_from_there_Å": 0.15, "s_electrons_gained_in_r²SCAN": 0.1, "in_the_perfect_film_in_r²SCAN": {"C_Q_MHz": -185, "η": 0.86}, "C_Q_MHz": {"r²SCAN": -142, "LAK": -153, "HSE06": -155}, "η": {"r²SCAN": 0.69, "LAK": 0.68, "HSE06": 0.72}}, {"nucleus": "⁷¹Ga of atom 62", "is": "a metal with a share of the trapped electrons", "neighbours": "O at 1.91, 1.92 and 1.96 Å; nearest metal In at 2.80 Å", "from_the_defect_Å": 1.59, "in_the_perfect_film": "O at 1.82, 1.85, 1.86 and 1.88 Å; nearest metal Ga at 3.06 Å", "moved_from_there_Å": 0.65, "s_electrons_gained_in_r²SCAN": 0.1, "in_the_perfect_film_in_r²SCAN": {"C_Q_MHz": 12.2, "η": 0.68}, "C_Q_MHz": {"r²SCAN": -17.8, "LAK": -19.6, "HSE06": -18.9}, "η": {"r²SCAN": 0.83, "LAK": 0.76, "HSE06": 0.81}}], "other_atoms_within_4_Å": {"columns": "the atom (and its neighbours), its distance from the defect in Å, C_Q in MHz in the perfect film in r²SCAN, the same here in r²SCAN, LAK and HSE06, and η here in r²SCAN", "rows": ["Ga 61 (4 O and 1 H, was 4 O) 1.83 15.4 -6.1 -6.2 -6.5 0.50", "Ga 65 (4 O, was 5 O) 2.19 23.5 -26.6 -26.9 -28.1 0.10", "O 137 (In2Ga2, was Ga2Zn) 2.22 4.59 3.97 3.77 4.13 0.27", "O 83 (InGaZn, was In2GaZn) 2.29 4.05 -5.87 -5.65 -6.10 0.63", "O 78 (In3Ga) 2.55 3.38 3.75 3.52 3.93 0.67", "O 156 (In3Ga) 2.61 3.47 -3.82 -3.63 -3.90 0.80", "O 128 (In3Ga) 2.80 -2.76 -2.92 -2.67 -2.96 0.19", "O 106 (In2Zn) 2.82 -2.86 -3.37 -3.13 -3.60 0.68", "O 92 (In2Ga) 2.85 5.26 5.76 5.33 6.04 0.47", "O 152 (In4) 2.92 -2.07 -1.98 -1.91 -2.05 0.99", "O 119 (In3Zn) 2.95 -2.13 -1.33 -1.30 -1.36 0.61", "O 73 (In3Zn) 3.02 -1.19 -1.57 -1.48 -1.70 0.16", "O 72 (In3) 3.13 5.36 5.19 4.79 5.63 0.12", "O 100 (In3Zn) 3.23 -2.57 -2.80 -2.60 -3.01 0.86", "Zn 66 (4 O) 3.25 -16.4 -15.4 -15.8 -16.2 0.49", "O 115 (In3Ga) 3.33 -2.12 -2.24 -2.21 -2.21 0.46", "In 57 (6 O) 3.57 167 146 142 155 0.56", "O 141 (In4) 3.58 -1.58 -1.89 -1.83 -2.03 0.64", "In 41 (5 O) 3.58 -87 90 89 95 0.87", "O 151 (In3Ga) 3.62 -2.87 1.94 1.90 1.99 0.55", "In 7 (6 O) 3.65 262 284 280 297 0.22", "In 10 (5 O) 3.65 339 300 296 312 0.63", "In 31 (6 O) 3.72 -269 -206 -206 -219 0.44", "O 121 (In4) 3.77 1.90 2.19 2.07 2.29 0.20", "O 123 (In4) 3.77 -2.73 -2.82 -2.61 -3.00 0.87", "In 5 (6 O) 3.97 -90 57 57 60 0.74", "O 122 (In3Ga) 3.99 -2.71 -2.23 2.05 -2.40 0.95", "O 74 (In3) 4.00 4.86 4.73 4.25 5.07 0.61", "In 52 (6 O) 4.00 -129 -108 -107 -113 0.83"]}, "run_times": ["r²SCAN ground state, with core levels and field gradients, in VASP, 2 runs (177 atoms): 442 to 793 s each on 16 vCPUs (AMD EPYC).", "LAK ground state, with core levels and field gradients, in VASP (177 atoms): 850 s on 16 vCPUs (AMD EPYC).", "HSE06 ground state, with core levels and field gradients, in VASP (177 atoms): 2,934 s on 16 vCPUs (Intel Xeon)."]}